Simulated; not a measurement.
{"formula": "NiCO3", "space_group": "R-3c", "property": "relaxed structure and ground state", "method": {"name": "BEEF-vdW", "program": "VASP 6.6.1", "in_general": "The crystal is relaxed with density functional theory in VASP, a plane-wave PAW code, using BEEF-vdW, a nonlocal van der Waals functional that was trained on molecules, solids and surfaces, with spin. DFT starts from a learned potential's guess (PET-MAD or PET-OMat) where that lies near the starting structure, and from the starting structure too where the guess goes far. A few collinear magnetic orders are tried wherever a moment survives, and the relaxation keeps the starting symmetry unless such an order lowers it. All this is at 0 K, for perfectly ordered crystals, without zero-point energy, spin–orbit coupling or a Hubbard U. VASP gives the energies, forces and stresses, and our own optimiser moves the atoms and the cell, with the stress corrected for the finite cutoff."}, "structure": {"cell": {"a": 4.666, "c": 15.032}, "sites": [["Ni", "6b", 0, 0, 0], ["C", "6a", 0, 0, 0.25], ["O", "18e", 0.2771, 0, 0.25]], "relaxed_in": "BEEF-vdW", "starting_structure": "a measured one from the Crystallography Open Database", "before_relaxation": {"space_group": "R-3c", "cell": {"a": 4.612, "c": 14.735}, "sites": [["Ni", "6b", 0, 0, 0], ["C", "6a", 0, 0, 0.25], ["O", "18e", 0.2799, 0, 0.25]]}}, "values": {"volume_Å3_per_atom": 9.45, "density_g_per_cm3": 4.17, "formation_energy_eV_per_atom": -1.124, "band_gap_eV": 1.8, "least_direct_gap_eV": 1.83, "magnetic_order": "antiferromagnetic", "net_spin_moment_μB_per_formula_unit": 0.0, "largest_atomic_spin_moment_μB": 1.58}, "measured": ["Measured at an unlisted temperature: a = 4.612 Å and c = 14.735 Å (Pertlik, Acta Crystallographica C, 1986; COD 9007712). The relaxed volume is 4.4% larger. In the measured cell, the relaxed fractional coordinates put every atom within 0.02 Å of its measured place."], "notes_on_the_results": {"notes": ["Relaxed NiCO₃: space group R-3c, 10 atoms in the primitive cell, 9.45 Å³ per atom, 4.17 g/cm³", "Neighbours: Ni has 6 O at 2.11 Å [NiO₆ octahedron]. C has 3 O at 1.29 Å. O has 1 C at 1.29 Å and 2 Ni at 2.11 Å. The shortest Ni–Ni distance is 3.68 Å.", "Formation energy: −1.124 eV per atom, from ferromagnetic fcc Ni (space group Fm-3m), graphite (space group P6_3/mmc) and O₂ molecules.", "Magnetism: antiferromagnetic, with no net moment. Spins are opposed in all of the Ni–Ni pairs at 3.68 Å and in none at 4.67 Å. The spins form alternating (001) layers, 2.5 Å apart. The moments within atomic spheres, whose radii are about 0.4 of each atom's shortest bond and so grow with it, are Ni ±1.58 μB.", "This is the lowest state found from seven collinear starts. On the structure relaxed from parallel spins, rougher runs with fewer k-points give the states these energies in meV per Ni, by the share of Ni–Ni pairs that are opposed: this order (all at 3.68 Å and none at 4.67 Å), −27; 2/3 at 3.68 Å and 2/3 at 4.67 Å, −16.8; half at 3.68 Å and none at 4.67 Å, −13.2; half at 3.68 Å and 2/3 at 4.67 Å, −9.8; parallel, 0. With the full k-points, and relaxed only where that promised a gain, this state lies 27 meV per Ni below parallel spins. This order promised next to none, so its structure is the one to which the parallel start relaxed. The list leaves out further states, from −5.9 up.", "Band gap (BEEF-vdW): 1.80 eV, indirect, from a point near k = (0.24, 0.14, 0.95) to a point near k = (0.07, 0.33, 0.33). The least direct gap is 1.83 eV, at a point near k = (0.24, 0.16, 0.89). Here k is in the reciprocal axes of the conventional cell."]}, "run_times": {"this_calculation": ["VASP, BEEF-vdW single point, 6 runs (10 atoms): from 23 s (4×4×4 k-mesh, light settings) to 2.0 min (245 k-points, spin-polarised) on 16 vCPUs, summing to 6.2 min.", "VASP, BEEF-vdW single point, 4 runs (20 atoms, 32 k-points, spin-polarised, light settings): 76 s to 2.5 min each on 32 vCPUs (AMD EPYC), summing to 7.4 min.", "The learned potential PET-OMat, finite-difference Hessian to precondition DFT's relaxation (10 atoms): 10 s on 4 vCPUs (AMD EPYC).", "VASP, BEEF-vdW relaxation (10 atoms, 4×4×4 k-mesh, spin-polarised, 3 steps): 2.6 min on 16 vCPUs (AMD EPYC).", "VASP, BEEF-vdW single point with band energies (10 atoms, 245 k-points, bands at 295 k-points, spin-polarised): 8.3 min on 16 vCPUs (AMD EPYC).", "Together these used 8.5 vCPU-hours."]}}